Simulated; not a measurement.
{"formula": "Na5InCl8", "space_group": "Cmmm", "property": "effective masses", "method": {"name": "r²SCAN+rVV10 without spin–orbit coupling or phonons, as the bare bands' conductivity masses, averaged over each edge's carriers at 300 K", "program": "The DFT code and BoltzTraP2 26.3.1", "known_error": "In our tests against HSE06 with spin–orbit coupling, r²SCAN's mean masses were 8% off for the electrons of 12 semiconductors and 13% off for the holes of nine, which were mostly too light."}, "notes": ["A carrier's mass is the harmonic mean over directions.", "The distance to the next band is the least at one k-point, among the states within 0.1 eV of the edge.", "Coordinates of k are in the reciprocal axes of the conventional cell.", "The remaining notes are on the crystal's structure and ground state.", "The gap of a halide in r²SCAN+rVV10 is typically 25 to 35% too narrow, by our tests."], "values": {"electron_mass_mₑ": 1.1, "electron_masses_by_direction_mₑ": {"along c": 0.9, "along a": 0.93, "along b": 1.5}, "electron_density_of_states_mass_mₑ": 0.99, "effective_density_of_conduction_states_at_300_K_per_cm3": 2.5e+19, "conduction_bottom_at": "Γ", "distance_to_the_next_conduction_band_eV": 2.34, "hole_mass_mₑ": 2.9, "hole_masses_by_direction_mₑ": {"along a": 1.3, "along b": 7.7, "along c": 7.8}, "hole_density_of_states_mass_mₑ": 3.6, "effective_density_of_valence_states_at_300_K_per_cm3": 1.7e+20, "valence_top_at": "zone-boundary point k = (0, 0, 0.5)", "distance_to_the_next_valence_band_eV": 0.04}, "structure": {"cell": {"a": 7.794, "b": 11.107, "c": 7.891}, "sites": [["Na", "2a", 0, 0, 0], ["Na", "8m", 0.25, 0.25, 0.2402], ["In", "2d", 0, 0, 0.5], ["Cl", "4i", 0, 0.2452, 0], ["Cl", "4j", 0, 0.2312, 0.5], ["Cl", "8o", 0.2291, 0, 0.2743]], "relaxed_in": "r²SCAN+rVV10", "starting_structure": "a calculated one, made by putting other elements into a structure from the Materials Project or the Crystallography Open Database and relaxing it with the learned potential PET-OMat"}, "ground_state": {"method": "r²SCAN+rVV10", "program": "dft", "energy_above_hull_meV_per_atom": 3, "magnetic_order": "none"}, "run_times": {"this_property": ["r²SCAN+rVV10 single point with band energies, 5 runs (14 atoms, 36 k-points): from 4 s (bands at 36 k-points) to 21 s (bands at 320 k-points) on 16 vCPUs, summing to 49 s.", "BoltzTraP2, band interpolation and Boltzmann transport (14 atoms, 9 bands, 333 irreducible k-points): 8 s on 4 vCPUs (AMD EPYC).", "Together these used 14 vCPU-minutes."]}}